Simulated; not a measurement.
{"series": "Wet etching of Ge(OH)₂F–GeH₃, with 3 further water molecules", "what_changes": "the etchant", "about": "These values are gathered from the members' own records, and the series may have further members that aren't given here. A pair of members is compared in the methods that have both. The methods disagree on it if two put it in opposite orders, each by more than any stated margin, and it's otherwise too close to tell if one is within that margin. Signs are counted likewise. A percentage is null where the mean size is within the margin. Agreement between methods doesn't show that they're right.", "quantities": [{"quantity": "the free-energy barrier at 25 °C, in kJ/mol, as the largest rise from the separate reactants, their complex or an intermediate", "methods_and_checks": ["Each cluster is a free molecule, whose name gives the bond that breaks after a dash, or as atoms 1 and 2 of its SMILES, and one step's rate isn't a film's etch rate. The functionals' values are def2-TZVPD single points by PySCF 2.15.1, in SMD water unless another continuum is named, on B3LYP-D4's structures, which a learned potential proposed, and with B3LYP-D4's vibrations. Any CCSD(T) is Psi4 1.11's DLPNO, with MP2's correction to the basis limit and ωB97M-V's solvation. The separate reactants are the cluster alone, and the etchant with its waters, each at 1 mol/L but for water, which is pure. Every method's barrier is along the path whose top is the lowest found by ωB97M-V, though it may start from a minimum beside that path, and every method's highest free energy is on that same path, which needn't be the lowest by the other methods. These calculations missed their check against measurements. ωB97M-V's barriers are 13 kJ/mol (17%) off on average for molecules in water, and order 49 of 53 clearly different pairs rightly, but its differences are about as far off as the measured ones are large. Against films' etch rates it's 27 kJ/mol (30%) off for Si, Ge and their compounds, and 44 (54%) too low for metals' oxides. It orders only 24 of 35 clear pairs of films rightly, and wrongly makes nitride faster than silica in dilute HF, and Ge slower than Si in H₂O₂.", {"for": ["OH⁻"], "about": "Water's own path also runs in such a bath, so a barrier above water's doesn't mean that this etchant slows the step."}, {"for": ["H₂O₂, as an oxidant", "HO₂⁻, as an oxidant", "peracetic acid, as an oxidant"], "about": "In our oxidations by peroxides, ωB97M-V is on average 14 kJ/mol (about 12% of the barrier) above CCSD(T) at 100 highest saddles whose O–O is over 1.7 Å, by up to 49, but on average level with it at 292 shorter ones. So a barrier with a long O–O is probably too high, and its choice between two mechanisms with unlike O–O lengths is unreliable."}, {"for": ["H₂O₂, as an oxidant", "HO₂⁻, as an oxidant", "peracetic acid, as an oxidant"], "about": "The products' complex is the lowest oxidised form that was found, which may lie further steps beyond the last saddle."}], "members": [{"member": "water", "note": "Associative. Its record lists a doubt.", "ωB97M-V": 163.6, "PBE0-D3(BJ)": 155.1, "r²SCAN-D4": 149.1, "LC-ωPBE-D3(BJ)": 175.2, "ωB97M-V in C-PCM": 164.0}, {"member": "OH⁻", "note": "Associative.", "ωB97M-V": 89.7, "PBE0-D3(BJ)": 84.4, "r²SCAN-D4": 87.9, "LC-ωPBE-D3(BJ)": 102.0, "ωB97M-V in C-PCM": 87.4}, {"member": "HF", "note": "Associative. Its record lists a doubt.", "ωB97M-V": 175.3, "PBE0-D3(BJ)": 170.7, "r²SCAN-D4": 162.8, "LC-ωPBE-D3(BJ)": 190.1, "ωB97M-V in C-PCM": 177.2}, {"member": "F⁻", "note": "Associative. Its record lists a doubt.", "ωB97M-V": 140.2, "PBE0-D3(BJ)": 145.6, "r²SCAN-D4": 129.0, "LC-ωPBE-D3(BJ)": 164.6, "ωB97M-V in C-PCM": 124.7}, {"member": "HF₂⁻", "note": "Associative. Its record lists a doubt.", "ωB97M-V": 142.2, "PBE0-D3(BJ)": 147.3, "r²SCAN-D4": 124.7, "LC-ωPBE-D3(BJ)": 165.3, "ωB97M-V in C-PCM": 126.2}, {"member": "H₂O₂, as an oxidant", "note": "Oxidation in several steps.", "ωB97M-V": 115.6, "PBE0-D3(BJ)": 99.0, "r²SCAN-D4": 59.7, "LC-ωPBE-D3(BJ)": 139.3, "ωB97M-V in C-PCM": 105.1}, {"member": "HO₂⁻, as an oxidant", "note": "Oxidation in several steps.", "ωB97M-V": 82.4, "PBE0-D3(BJ)": 62.4, "r²SCAN-D4": 30.7, "LC-ωPBE-D3(BJ)": 104.0, "ωB97M-V in C-PCM": 83.1}, {"member": "peracetic acid, as an oxidant", "note": "Oxidation in several steps.", "ωB97M-V": 108.5, "PBE0-D3(BJ)": 95.0, "r²SCAN-D4": 50.8, "LC-ωPBE-D3(BJ)": 133.0, "ωB97M-V in C-PCM": 100.8}], "agreement": {"margin": 4.0, "all methods": {"on_each_member's_sign": {"agree": 8, "disagree": 0}, "on_each_pair's_order": {"agree": 23, "disagree": 2, "too_close_to_tell": 3}}, "PBE0-D3(BJ) against ωB97M-V": {"on_each_member's_sign": {"agree": 8, "disagree": 0}, "on_each_pair's_order": {"agree": 26, "disagree": 0, "too_close_to_tell": 2}, "mean_difference": -7.25, "mean_absolute_difference_as_percent_of_the_mean_size": 7.8, "mean_absolute_difference_in_changes_between_members_as_percent_of_their_mean_size": 27.6}, "r²SCAN-D4 against ωB97M-V": {"on_each_member's_sign": {"agree": 8, "disagree": 0}, "on_each_pair's_order": {"agree": 25, "disagree": 2, "too_close_to_tell": 1}, "mean_difference": -27.8, "mean_absolute_difference_as_percent_of_the_mean_size": 21.9, "mean_absolute_difference_in_changes_between_members_as_percent_of_their_mean_size": 64.2}, "LC-ωPBE-D3(BJ) against ωB97M-V": {"on_each_member's_sign": {"agree": 8, "disagree": 0}, "on_each_pair's_order": {"agree": 26, "disagree": 0, "too_close_to_tell": 2}, "mean_difference": 19.5, "mean_absolute_difference_as_percent_of_the_mean_size": 15.3, "mean_absolute_difference_in_changes_between_members_as_percent_of_their_mean_size": 15.6}, "ωB97M-V in C-PCM against ωB97M-V": {"on_each_member's_sign": {"agree": 8, "disagree": 0}, "on_each_pair's_order": {"agree": 27, "disagree": 0, "too_close_to_tell": 1}, "mean_difference": -6.12, "mean_absolute_difference_as_percent_of_the_mean_size": 5.4, "mean_absolute_difference_in_changes_between_members_as_percent_of_their_mean_size": 21.3}}}, {"quantity": "the path's highest free energy above the separate reactants at 25 °C, in kJ/mol", "methods_and_checks": ["Each cluster is a free molecule, whose name gives the bond that breaks after a dash, or as atoms 1 and 2 of its SMILES, and one step's rate isn't a film's etch rate. The functionals' values are def2-TZVPD single points by PySCF 2.15.1, in SMD water unless another continuum is named, on B3LYP-D4's structures, which a learned potential proposed, and with B3LYP-D4's vibrations. Any CCSD(T) is Psi4 1.11's DLPNO, with MP2's correction to the basis limit and ωB97M-V's solvation. The separate reactants are the cluster alone, and the etchant with its waters, each at 1 mol/L but for water, which is pure. Every method's barrier is along the path whose top is the lowest found by ωB97M-V, though it may start from a minimum beside that path, and every method's highest free energy is on that same path, which needn't be the lowest by the other methods. These calculations missed their check against measurements. ωB97M-V's barriers are 13 kJ/mol (17%) off on average for molecules in water, and order 49 of 53 clearly different pairs rightly, but its differences are about as far off as the measured ones are large. Against films' etch rates it's 27 kJ/mol (30%) off for Si, Ge and their compounds, and 44 (54%) too low for metals' oxides. It orders only 24 of 35 clear pairs of films rightly, and wrongly makes nitride faster than silica in dilute HF, and Ge slower than Si in H₂O₂.", {"for": ["OH⁻"], "about": "Water's own path also runs in such a bath, so a barrier above water's doesn't mean that this etchant slows the step."}, {"for": ["H₂O₂, as an oxidant", "HO₂⁻, as an oxidant", "peracetic acid, as an oxidant"], "about": "In our oxidations by peroxides, ωB97M-V is on average 14 kJ/mol (about 12% of the barrier) above CCSD(T) at 100 highest saddles whose O–O is over 1.7 Å, by up to 49, but on average level with it at 292 shorter ones. So a barrier with a long O–O is probably too high, and its choice between two mechanisms with unlike O–O lengths is unreliable."}, {"for": ["H₂O₂, as an oxidant", "HO₂⁻, as an oxidant", "peracetic acid, as an oxidant"], "about": "The products' complex is the lowest oxidised form that was found, which may lie further steps beyond the last saddle."}], "members": [{"member": "water", "ωB97M-V": 163.6, "PBE0-D3(BJ)": 155.1, "r²SCAN-D4": 149.1, "LC-ωPBE-D3(BJ)": 175.2, "ωB97M-V in C-PCM": 164.0}, {"member": "OH⁻", "ωB97M-V": 72.1, "PBE0-D3(BJ)": 72.8, "r²SCAN-D4": 67.9, "LC-ωPBE-D3(BJ)": 91.4, "ωB97M-V in C-PCM": 51.3}, {"member": "HF", "ωB97M-V": 175.3, "PBE0-D3(BJ)": 170.7, "r²SCAN-D4": 162.8, "LC-ωPBE-D3(BJ)": 190.1, "ωB97M-V in C-PCM": 177.2}, {"member": "F⁻", "ωB97M-V": 140.2, "PBE0-D3(BJ)": 145.6, "r²SCAN-D4": 129.0, "LC-ωPBE-D3(BJ)": 164.6, "ωB97M-V in C-PCM": 116.7}, {"member": "HF₂⁻", "ωB97M-V": 142.2, "PBE0-D3(BJ)": 147.3, "r²SCAN-D4": 124.7, "LC-ωPBE-D3(BJ)": 165.3, "ωB97M-V in C-PCM": 126.2}, {"member": "H₂O₂, as an oxidant", "ωB97M-V": 115.6, "PBE0-D3(BJ)": 99.0, "r²SCAN-D4": 59.7, "LC-ωPBE-D3(BJ)": 139.3, "ωB97M-V in C-PCM": 105.1}, {"member": "HO₂⁻, as an oxidant", "ωB97M-V": 73.6, "PBE0-D3(BJ)": 58.1, "r²SCAN-D4": 16.3, "LC-ωPBE-D3(BJ)": 102.7, "ωB97M-V in C-PCM": 54.9}, {"member": "peracetic acid, as an oxidant", "ωB97M-V": 108.5, "PBE0-D3(BJ)": 95.0, "r²SCAN-D4": 50.8, "LC-ωPBE-D3(BJ)": 133.0, "ωB97M-V in C-PCM": 100.8}], "agreement": {"margin": 4.0, "all methods": {"on_each_member's_sign": {"agree": 8, "disagree": 0}, "on_each_pair's_order": {"agree": 23, "disagree": 4, "too_close_to_tell": 1}}, "PBE0-D3(BJ) against ωB97M-V": {"on_each_member's_sign": {"agree": 8, "disagree": 0}, "on_each_pair's_order": {"agree": 25, "disagree": 0, "too_close_to_tell": 3}, "mean_difference": -5.94, "mean_absolute_difference_as_percent_of_the_mean_size": 7.1, "mean_absolute_difference_in_changes_between_members_as_percent_of_their_mean_size": 23.4}, "r²SCAN-D4 against ωB97M-V": {"on_each_member's_sign": {"agree": 8, "disagree": 0}, "on_each_pair's_order": {"agree": 24, "disagree": 2, "too_close_to_tell": 2}, "mean_difference": -28.8, "mean_absolute_difference_as_percent_of_the_mean_size": 23.3, "mean_absolute_difference_in_changes_between_members_as_percent_of_their_mean_size": 56.9}, "LC-ωPBE-D3(BJ) against ωB97M-V": {"on_each_member's_sign": {"agree": 8, "disagree": 0}, "on_each_pair's_order": {"agree": 26, "disagree": 0, "too_close_to_tell": 2}, "mean_difference": 21.3, "mean_absolute_difference_as_percent_of_the_mean_size": 17.2, "mean_absolute_difference_in_changes_between_members_as_percent_of_their_mean_size": 14.4}, "ωB97M-V in C-PCM against ωB97M-V": {"on_each_member's_sign": {"agree": 8, "disagree": 0}, "on_each_pair's_order": {"agree": 26, "disagree": 0, "too_close_to_tell": 2}, "mean_difference": -11.9, "mean_absolute_difference_as_percent_of_the_mean_size": 10.0, "mean_absolute_difference_in_changes_between_members_as_percent_of_their_mean_size": 24.8}}}, {"quantity": "the free energy of the whole reaction with the neutral reagent, between separate molecules with no explicit water at 25 °C, in kJ/mol", "methods_and_checks": ["Each cluster is a free molecule, whose name gives the bond that breaks after a dash, or as atoms 1 and 2 of its SMILES, and one step's rate isn't a film's etch rate. The functionals' values are def2-TZVPD single points by PySCF 2.15.1, in SMD water unless another continuum is named, on B3LYP-D4's structures, which a learned potential proposed, and with B3LYP-D4's vibrations. Any CCSD(T) is Psi4 1.11's DLPNO, with MP2's correction to the basis limit and ωB97M-V's solvation. The separate reactants are the cluster alone, and the etchant with its waters, each at 1 mol/L but for water, which is pure.", "Against eight measured equilibria, ωB97M-V's net reactions are 28 kJ/mol (109%) too favourable for the four in which HF replaces a borate's OH, and 6 (47%) off on average for the rest.", {"for": ["HF"], "about": "Against the NBS tables (Wagman et al., J. Phys. Chem. Ref. Data 11, Suppl. 2, 1982), ωB97M-V in SMD hydrates a lone HF 14 kJ/mol (43%) too weakly, and a water 4 kJ/mol (16%) too strongly, which by itself makes the side with HF too high."}], "members": [{"member": "water", "ωB97M-V": -0.4, "PBE0-D3(BJ)": 8.3, "r²SCAN-D4": -2.2, "LC-ωPBE-D3(BJ)": -0.4, "CCSD(T)": 1.1, "ωB97M-V in C-PCM": -10.3}, {"member": "HF", "ωB97M-V": -14.1, "PBE0-D3(BJ)": -4.3, "r²SCAN-D4": -18.3, "LC-ωPBE-D3(BJ)": -13.7, "CCSD(T)": -9.3, "ωB97M-V in C-PCM": -21.0}, {"member": "H₂O₂, as an oxidant", "ωB97M-V": -352.3, "PBE0-D3(BJ)": -338.2, "r²SCAN-D4": -348.1, "LC-ωPBE-D3(BJ)": -353.9, "CCSD(T)": -362.3, "ωB97M-V in C-PCM": -355.9}, {"member": "peracetic acid, as an oxidant", "ωB97M-V": -355.6, "PBE0-D3(BJ)": -339.2, "r²SCAN-D4": -342.0, "LC-ωPBE-D3(BJ)": -358.3, "CCSD(T)": -362.9, "ωB97M-V in C-PCM": -357.3}], "agreement": {"margin": 4.0, "all methods": {"on_each_member's_sign": {"agree": 3, "disagree": 1}, "on_each_pair's_order": {"agree": 5, "disagree": 1}}, "PBE0-D3(BJ) against ωB97M-V": {"on_each_member's_sign": {"agree": 3, "disagree": 0, "too_close_to_tell": 1}, "on_each_pair's_order": {"agree": 5, "disagree": 0, "too_close_to_tell": 1}, "mean_difference": 12.3, "mean_absolute_difference_as_percent_of_the_mean_size": 6.8, "mean_absolute_difference_in_changes_between_members_as_percent_of_their_mean_size": 2.0}, "r²SCAN-D4 against ωB97M-V": {"on_each_member's_sign": {"agree": 3, "disagree": 0, "too_close_to_tell": 1}, "on_each_pair's_order": {"agree": 5, "disagree": 0, "too_close_to_tell": 1}, "mean_difference": 2.95, "mean_absolute_difference_as_percent_of_the_mean_size": 3.3, "mean_absolute_difference_in_changes_between_members_as_percent_of_their_mean_size": 4.2}, "LC-ωPBE-D3(BJ) against ωB97M-V": {"on_each_member's_sign": {"agree": 3, "disagree": 0, "too_close_to_tell": 1}, "on_each_pair's_order": {"agree": 5, "disagree": 0, "too_close_to_tell": 1}, "mean_difference": -0.975, "mean_absolute_difference_as_percent_of_the_mean_size": 0.7, "mean_absolute_difference_in_changes_between_members_as_percent_of_their_mean_size": 0.8}, "CCSD(T) against ωB97M-V": {"on_each_member's_sign": {"agree": 3, "disagree": 0, "too_close_to_tell": 1}, "on_each_pair's_order": {"agree": 5, "disagree": 0, "too_close_to_tell": 1}, "mean_difference": -2.75, "mean_absolute_difference_as_percent_of_the_mean_size": 3.3, "mean_absolute_difference_in_changes_between_members_as_percent_of_their_mean_size": 3.8}, "ωB97M-V in C-PCM against ωB97M-V": {"on_each_member's_sign": {"agree": 3, "disagree": 0, "too_close_to_tell": 1}, "on_each_pair's_order": {"agree": 5, "disagree": 0, "too_close_to_tell": 1}, "mean_difference": -5.52, "mean_absolute_difference_as_percent_of_the_mean_size": 3.1, "mean_absolute_difference_in_changes_between_members_as_percent_of_their_mean_size": 2.0}}}]}